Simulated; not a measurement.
{"formula": "Sc2AgGa", "space_group": "Fm-3m", "property": "plasma frequency and Fermi velocity", "method": {"name": "r²SCAN", "program": "The DFT code and BoltzTraP2 26.3.1", "known_error": "In our tests on 28 metals, its plasma frequencies missed the measured ones by 13% in the median and were mostly too high, most of all in the magnets Fe and FeSn, at 1.7 and 2.6 times the measured."}, "notes": ["BoltzTraP2 interpolated the bands from 220 irreducible k-points. The sums over the Fermi surface are at 300 K, without spin–orbit coupling. The plasma frequency is Drude's, unscreened. All electrons are taken to have one mean free path λ, which isn't calculated. Correlations that make electrons heavier are left out."], "values": {"plasma_frequency_eV": 3.4, "rms_fermi_velocity_1e5_m_per_s": 4.05, "resistivity_times_mean_free_path_1e-16_ohm_m2": 17.7}, "structure": {"cell": {"a": 6.771}, "sites": [["Sc", "8c", 0.25, 0.25, 0.25], ["Ag", "4a", 0, 0, 0], ["Ga", "4b", 0.5, 0.5, 0.5]], "relaxed_in": "r²SCAN", "starting_structure": "a calculated one from the Open Quantum Materials Database"}, "ground_state": {"method": "r²SCAN", "program": "dft", "energy_above_hull_meV_per_atom": 17, "magnetic_order": "none"}, "notes_on_the_results": {"notes": ["On their own k-mesh, these sums have 0.52 states per eV and atom at the Fermi level."]}, "run_times": {"this_property": ["r²SCAN single point with band energies, 5 runs (4 atoms, 8×8×8 k-mesh): from 7 s (bands at 45 k-points) to 14 s (bands at 320 k-points) on 4 vCPUs (AMD EPYC), summing to 53 s.", "BoltzTraP2, band interpolation and Boltzmann transport, 3 runs (4 atoms, 2 bands): from 5 s (45 irreducible k-points) to 5 s (220 irreducible k-points) on 4 vCPUs (Intel Xeon), summing to 15 s.", "Together these used 4.5 vCPU-minutes."]}}